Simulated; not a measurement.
{"formula": "Mg2SiO4", "space_group": "Pnma", "property": "the elastic constants, and the bulk, shear and Young's moduli", "method": {"name": "small strains, starting from the crystal as relaxed in MS2", "program": "VASP 6.6.1", "run_in": "MS2", "as_run": ["VASP strained the relaxed crystal, in MS2."], "in_general": "The cell is strained slightly along each independent direction, its atoms are relaxed, and the elastic constants are read from the stresses, in the ground state's own method and magnetic order. The moduli are Hill's means for a dense polycrystal at 0 K. They say how a perfect crystal gives at first, and nothing of when it yields or breaks. Our DFT code, VASP or ABINIT gives the forces and stresses, and our own scripts fit the constants to them. Outside our DFT code they also relax the atoms, and they correct VASP's stress for its cutoff."}, "notes": ["VASP strained the relaxed crystal, in MS2."], "structure": {"cell": {"a": 10.168, "b": 5.963, "c": 4.746}, "sites": [["Mg", "4a", 0, 0, 0], ["Mg", "4c", 0.2234, 0.25, 0.4915], ["Si", "4c", 0.4064, 0.25, 0.9262], ["O", "4c", 0.054, 0.25, 0.7224], ["O", "4c", 0.4083, 0.25, 0.2669], ["O", "8d", 0.1632, 0.5324, 0.2759]], "relaxed_in": "MS2", "starting_structure": "a measured one from the Crystallography Open Database"}, "values": {"bulk_modulus_in_GPa": 132, "shear_modulus_in_GPa": 83, "Young's_modulus_in_GPa": 206}, "notes_on_the_results": {"notes": ["Elastic constants in GPa (atoms relaxed under strains of about 1%, x along a and y in the plane of a and b): C₁₁ = 206, C₁₂ = 74.3, C₁₃ = 70.2, C₂₂ = 238, C₂₃ = 72.1, C₃₃ = 334, C₄₄ = 82.4, C₅₅ = 82.5, C₆₆ = 69.3.", "A polycrystal, by Hill's mean: bulk modulus 132 GPa, shear modulus 82.8 GPa, Young's modulus 206 GPa, Poisson's ratio 0.24."]}, "run_times": {"this_calculation": ["The learned potential PET-OMat, finite-difference Hessian to precondition DFT's relaxation, 7 runs (28 atoms): 12 to 14 s each on 4 vCPUs (AMD EPYC), summing to 91 s.", "VASP, MS2 relaxation in a fixed cell for the elastic constants, 7 runs (28 atoms, 90 k-points): from 5.2 min to 8.2 min (both of those: 3 steps) on 16 vCPUs, summing to 47 min.", "Together these used 13 vCPU-hours."]}}